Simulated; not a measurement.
{"formula": "CaSn(BO3)2", "space_group": "R-3", "property": "core-level binding energy in X-ray photoemission", "of": {"line": "Ca 2p3/2"}, "method": {"name": "HSE06 without the valence electrons' spin–orbit coupling, with a core electron taken out of one atom in a supercell of 80 atoms, and the valence electrons relaxed (ΔSCF)", "program": "dft", "known_error": "In our tests without moments, this calculation in HSE06 missed 25 measured lines of B to Ti by 0.45 eV on average, mostly on the low side."}, "notes": ["The hole leaves the supercell charged. The DFT code adds 0.68 eV for its periodic images, with the electrons' permittivity of 2.8 to 3.2 that it gives in r²SCAN.", "Counted from the valence band's top, an energy tells as much of that top as of the atom's charge, and a spectrum that is counted from the Fermi level would lie higher.", "The energies are the calculation's own, with no measured line to set their scale. In the supercell, the DFT code's search for a lower state of the electrons was off. Satellites, vibrations and surfaces are left out.", "The remaining notes are on the crystal's structure and ground state.", "The gap in r²SCAN is typically 20 to 30% too narrow, by our tests."], "values": {"binding_energy_from_the_valence_band_top_eV": 342.89, "counted_from": "the valence band's top"}, "structure": {"cell": {"a": 4.868, "c": 16.104}, "sites": [["Ca", "3a", 0, 0, 0], ["Sn", "3b", 0, 0, 0.5], ["B", "6c", 0, 0, 0.2396], ["O", "18f", 0.0292, 0.7331, 0.2419]], "relaxed_in": "r²SCAN", "starting_structure": "a measured one from the Crystallography Open Database"}, "ground_state": {"method": "r²SCAN", "program": "dft", "energy_above_hull_meV_per_atom": 0, "magnetic_order": "none"}, "notes_on_the_results": {"notes": ["The same calculation in plain r²SCAN gives 346.23 eV. Part of that difference is the core's own, and alike in all of the element's crystals."]}, "run_times": {"this_property": ["HSE06 single point (10 atoms, 72 k-points): 7 s on 16 vCPUs (AMD EPYC).", "r²SCAN DFPT permittivity and Born charges with their ground state (10 atoms, 98 k-points, 98-point k-mesh for the density and further k-points of its own for the field's response): 5 s on 16 vCPUs (AMD EPYC).", "pydefect, image-charge correction: 1 s on 4 vCPUs (Intel Xeon).", "HSE06 ΔSCF core-level binding energy from a ground state and a spin-polarised core-hole run (80 atoms, 9 k-points): 22 min on 16 vCPUs (AMD EPYC).", "r²SCAN single point (10 atoms, 72 k-points): 2 s on 4 vCPUs (AMD EPYC).", "r²SCAN ΔSCF core-level binding energy from a ground state and a spin-polarised core-hole run (80 atoms, 9 k-points): 29 s on 16 vCPUs (AMD EPYC).", "Together these used 6.0 vCPU-hours."]}}